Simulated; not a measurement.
{"formula": "ScB2C", "space_group": "Pbam", "property": "relaxed structure and formation energy", "method": {"name": "r²SCAN", "program": "dft", "known_error": "On alloys and other crystals with few anions or none in our tests, it missed measured formation enthalpies by 0.05 eV per atom and volumes by 1.5% on average. Its competing phases and elements may have used any of our builds. Put on one zero, their energies agreed within 0.13 meV per atom in nine of ten, but about one magnetic run in fifty ended in another state."}, "notes": ["A learned potential took the relaxation's first steps, and DFT finished it. No distortion of lower symmetry was looked for, except any that an order of spins or orbitals brings, so the crystal may be unstable against one.", "The hull is built from a list of measured and predicted phases of these elements, in the same method. Most of those were relaxed by a learned potential and then loosely by DFT, which in a few left the potential's cell as it was.", "In our tests the cohesive energies of 22 transition metals missed by 0.4 eV per atom on average, and a compound carries its elements' errors in proportion.", "The states at the Fermi level are averaged over about 0.1 eV.", "A label such as B1 counts that element's sites, in the structure's order.", "The formation energy is relative to hcp Sc (ferromagnetic in r²SCAN, unlike the real metal; the moments lower that metal by about 40 meV per Sc atom), α-rhombohedral B and graphite."], "structure": {"cell": {"a": 6.56, "b": 6.69, "c": 3.391}, "sites": [["Sc", "4g", 0.1897, 0.1933, 0], ["B", "4h", 0.0955, 0.9079, 0.5], ["B", "4h", 0.1529, 0.4678, 0.5], ["C", "4h", 0.0407, 0.6796, 0.5]], "relaxed_in": "r²SCAN", "before_relaxation": {"source": "a guess, made by putting other elements into another crystal's structure, and relaxing or resizing it with learned potentials", "space_group": "Pbam", "cell": {"a": 6.553, "b": 6.712, "c": 3.389}, "sites": [["Sc", "4g", 0.1885, 0.1924, 0], ["B", "4h", 0.0959, 0.9059, 0.5], ["B", "4h", 0.1533, 0.4669, 0.5], ["C", "4h", 0.0415, 0.6794, 0.5]]}}, "values": {"formation_energy_eV_per_atom": -0.658, "energy_above_hull_meV_per_atom": 19, "cohesive_energy_eV_per_atom": 6.66, "band_gap_eV": 0.0, "states_at_fermi_level_per_eV_per_atom": 0.2, "unenhanced_sommerfeld_coefficient_mJ_per_K2_per_mol_of_atoms": 0.47, "density_g_per_cm3": 3.51, "volume_Å3_per_atom": 9.3, "magnetic_order": "none", "dimensions_of_bonding": 3, "is_polar": false, "nearest_neighbours_Å": {"B–C": 1.57, "Sc–C": 2.43}, "neighbours": {"Sc": "4 C (2 at 2.43 and 2 at 2.45 Å), 10 B at 2.49 to 2.63 Å and 7 Sc at 3.37 to 3.59 Å", "B1": "1 C at 1.57 Å, 2 B at 1.70 and 1.76 Å and 6 Sc (2 at 2.61 and 4 at 2.63 Å)", "B2": "2 C at 1.60 and 1.61 Å, 2 B at 1.70 and 2.05 Å and 4 Sc (2 at 2.49 and 2 at 2.51 Å)", "C": "3 B (1 at 1.57, 1 at 1.60 and 1 at 1.61 Å) and 4 Sc (2 at 2.43 and 2 at 2.45 Å)"}, "lowest_mixture_of_other_formulas": [{"formula": "ScB2", "space_group": "P6/mmm", "share_of_atoms": 0.75, "formation_energy_eV_per_atom": -0.903, "structure_is_from": "the Materials Project"}, {"formula": "C", "share_of_atoms": 0.25}], "energy_above_that_mixture_meV_per_atom": 19}, "notes_on_the_results": {"notes": ["Through its 4 C, Sc shares edges with 4 Sc, and corners with 4 Sc (Sc–C–Sc 157°). That count leaves out B.", "Another structure of this formula, one from the Materials Project in space group P4_2/mbc, lies 3 meV per atom above the crystal, which counts as a tie, and has nearly the same volume.", "The relaxed crystal is itself among the listed phases, one built by analogy with a form of LuB₂C.", "No moments survive from a start with parallel spins.", "Its electrons could fill whole bands, but these overlap the next by at least 1.53 eV."]}, "run_times": {"relaxation_and_ground_state": ["The learned potential PET-MAD, first guess at the structure, which DFT may not use (16 atoms): 10 s on 4 vCPUs (AMD EPYC).", "r²SCAN single point, 2 runs (16 atoms): 10 s (224 k-points, light settings) and 13 s (72 k-points, spin-polarised) on 4 vCPUs (AMD EPYC).", "r²SCAN single point, 2 runs (16 atoms): 7 s (224 k-points, spin-polarised, light settings) and 8 s (576 k-points) on 16 vCPUs (AMD EPYC).", "r²SCAN relaxation (16 atoms, 270 k-points, 6 steps): 9 s on 16 vCPUs (AMD EPYC).", "r²SCAN single point with band energies (16 atoms, 300 k-points, bands at 270 k-points): 8 s on 16 vCPUs (AMD EPYC).", "Together these used 11 vCPU-minutes."]}}